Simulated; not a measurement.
{"formula": "C10H10F4N3NbO", "space_group": "Cc", "property": "effective masses", "method": {"name": "r²SCAN+rVV10 without spin–orbit coupling or phonons, as the bare bands' conductivity masses, averaged over each edge's carriers at 300 K", "program": "The DFT code and BoltzTraP2 26.3.1"}, "notes": ["A carrier's mass is the harmonic mean over directions.", "The distance to the next band is the least at one k-point, among the states within 0.1 eV of the edge.", "Values are capped at 50 mₑ. A heavier mass is only rough, and the interpolation's noise can make it far too light.", "Coordinates of k are in the reciprocal axes of the conventional cell.", "The remaining notes are on the crystal's structure and ground state.", "The gap in r²SCAN+rVV10 is typically 20 to 30% too narrow, by our tests."], "caution": "Some of these results are doubtful; see the notes after them.", "values": {"electron_mass_mₑ": 7.0, "electron_masses_by_direction_mₑ": {"along b": 2.6, "at 7° from the normal to the ab plane": 36, "at 7° from a": "over 50"}, "electron_density_of_states_mass_mₑ": 7.0, "effective_density_of_conduction_states_at_300_K_per_cm3": 4.6e+20, "conduction_bottom_at": "zone-boundary point k = (1, 0, 0)", "distance_to_the_next_conduction_band_eV": 0.0, "hole_mass_mₑ": 9.4, "hole_masses_by_direction_mₑ": {"along b": 3.2, "along c": "over 50", "normal to the bc plane": "over 50"}, "hole_density_of_states_mass_mₑ": 10, "effective_density_of_valence_states_at_300_K_per_cm3": 8.5e+20, "valence_top_at": "zone-boundary point k = (0.5, 0.5, 0)", "distance_to_the_next_valence_band_eV": 0.0}, "structure": {"cell": {"a": 20.163, "b": 3.96, "c": 14.921, "beta": 108.6}, "sites": [["Nb", "4a", -0.0051, 0.1865, -0.0076], ["C", "4a", 0.101, 0.3873, 0.3101], ["C", "4a", 0.1161, 0.4246, 0.7413], ["C", "4a", 0.1554, 0.2746, 0.3884], ["C", "4a", 0.1864, 0.3555, 0.7535], ["C", "4a", 0.2233, 0.3501, 0.3929], ["C", "4a", 0.2664, 0.0663, 0.6836], ["C", "4a", 0.2746, 0.1288, 0.1093], ["C", "4a", 0.3412, 0.2119, 0.1099], ["C", "4a", 0.3895, 0.0806, 0.7556], ["C", "4a", 0.3998, 0.1081, 0.1843], ["O", "4a", 0.4955, 0.137, -0.0073], ["N", "4a", 0.2024, 0.1621, 0.6855], ["N", "4a", 0.2391, 0.4676, 0.8267], ["N", "4a", 0.3243, 0.1627, 0.754], ["H", "4a", 0.0475, 0.323, 0.3032], ["H", "4a", 0.0754, 0.33, 0.6799], ["H", "4a", 0.1442, 0.1249, 0.4425], ["H", "4a", 0.1608, 0.0689, 0.6321], ["H", "4a", 0.2283, 0.2092, 0.0532], ["H", "4a", 0.268, 0.2602, 0.4501], ["H", "4a", 0.3141, 0.308, 0.8067], ["H", "4a", 0.3486, 0.3592, 0.0524], ["H", "4a", 0.4312, 0.1765, 0.8153], ["H", "4a", 0.4519, 0.1768, 0.186], ["F", "4a", 0.0053, 0.1213, 0.8701], ["F", "4a", 0.0969, 0.1355, 0.046], ["F", "4a", 0.3954, 0.374, 0.4367], ["F", "4a", 0.4893, 0.38, 0.6171]], "relaxed_in": "r²SCAN+rVV10", "starting_structure": "a measured one from the Crystallography Open Database"}, "ground_state": {"method": "r²SCAN+rVV10", "program": "dft", "energy_above_hull_meV_per_atom": 167, "magnetic_order": "none"}, "notes_on_the_results": {"notes": ["Electrons, whose edge lies at the zone-boundary point k = (1, 0, 0): 2.57 mₑ along b, 36.5 at 7° from the normal to the ab plane and 92 at 7° from a, with a harmonic mean of 7.03. Their density-of-states mass, with all bands and valleys, is 6.95 mₑ. At the edge's own wavevector, the next band lies 0.05 eV higher. Among the states within 0.1 eV of the edge, that vertical distance falls to zero.", "Holes, whose edge lies at the zone-boundary point k = (0.5, 0.5, 0): 3.21 mₑ along b, 160 along c and 1700 normal to the bc plane, with a harmonic mean of 9.42. Their density-of-states mass, with all bands and valleys, is 10.5 mₑ. At the edge's own wavevector, the next band lies 0.02 eV lower. Among the states within 0.1 eV of the edge, that vertical distance falls to zero.", "The remaining notes are on the crystal's structure and ground state.", "Its volume ends 6% smaller than in the measured structure from which it began. The calculation leaves out thermal and zero-point expansion."], "on_the_method": {"known_error": "We have no test on bands as narrow as its electrons' and holes', whose masses depend strongly on the functional, and whose real carriers often hop as small polarons."}}, "run_times": {"this_property": ["r²SCAN+rVV10 single point with band energies, 5 runs (58 atoms, 24 k-points): from 30 s (bands at 32 k-points) to 2.1 min (bands at 320 k-points) on 16 vCPUs (AMD EPYC), summing to 7.9 min.", "BoltzTraP2, band interpolation and Boltzmann transport (58 atoms, 10 bands, 410 irreducible k-points): 5 s on 4 vCPUs (Intel Xeon).", "Together these used 2.1 vCPU-hours."]}}